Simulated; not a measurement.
{"formula": "Rh2IrZn5", "space_group": "I4/mmm", "property": "electric field gradients and quadrupole couplings", "method": {"name": "r²SCAN", "program": "dft", "known_error": "These runs use's own PAW data, which differ from the ground state's."}, "notes": ["The gradients are for atoms at rest. Vzz is the tensor's principal value of largest size. A coupling is the size of eQVzz/h, for the isotope's tabulated quadrupole moment Q (Stone, IAEA, INDC(NDS)-0833, 2021). A site's number counts its element's sites in the structure's order.", "Spin–orbit coupling is left out, which can move the gradients at and beside Ir. In our tests it moved some heavy elements' by next to nothing, and Bi's in Bi₂Se₃ by over half."], "caution": "Some of these results are doubtful; see the notes after them.", "values": {"sites": {"Rh": {"Vzz_1e21_V_per_m2": 6.22, "asymmetry": 0.14}, "Ir": {"Vzz_1e21_V_per_m2": 18.5, "asymmetry": 0.0, "Vzz_axis": "along c", "isotope": "191Ir", "quadrupole_coupling_size_MHz": 365, "highest_NQR_line_MHz": 183}, "Zn1": {"Vzz_1e21_V_per_m2": -1.0, "asymmetry": 0.0, "isotope": "67Zn", "quadrupole_coupling_size_MHz": 2.96, "highest_NQR_line_MHz": 0.889}, "Zn2": {"Vzz_1e21_V_per_m2": 5.69, "asymmetry": 0.37, "isotope": "67Zn", "quadrupole_coupling_size_MHz": 16.8, "highest_NQR_line_MHz": 4.91}}}, "structure": {"cell": {"a": 6.004, "c": 5.949}, "sites": [["Rh", "4c", 0, 0.5, 0], ["Ir", "2a", 0, 0, 0], ["Zn", "2b", 0, 0, 0.5], ["Zn", "8f", 0.25, 0.25, 0.25]], "relaxed_in": "r²SCAN", "starting_structure": "a calculated one from the Alexandria database"}, "ground_state": {"method": "r²SCAN", "program": "dft", "energy_above_hull_meV_per_atom": 16, "magnetic_order": "none"}, "notes_on_the_results": {"notes": ["By Löwdin's projections in the DFT code, Ir's d orbitals hold 8.54 electrons, and dxy + dx²−y² − (dxz + dyz)/2 − dz² is −0.03, with z along the axis of Vzz. These counts move charge from anions to cations, so they compare only between sites with like neighbours, and to about 0.03 electron. A positive imbalance makes Vzz more positive, but uneven p orbitals, which aren't counted, often outweigh it.", "The gradient at Ir is less sure than the known error says.", "At Rh, Zn1 and Zn2, a coarser mesh of k-points may change the gradient by up to a quarter, or by 0.04 × 10²¹ V/m² where it is small."]}, "run_times": {"this_property": ["r²SCAN single point with electric field gradients (8 atoms, 16×16×16 k-mesh): 40 s on 4 vCPUs (Intel Xeon).", "r²SCAN single point with electric field gradients on a coarser k-mesh as a check (8 atoms, 12×12×12 k-mesh): 23 s on 4 vCPUs (Intel Xeon).", "r²SCAN single point (8 atoms, 768 k-points): 17 s on 4 vCPUs (Intel Xeon).", "Together these used 5.3 vCPU-minutes."]}}